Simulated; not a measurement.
{"formula": "V6CrSn", "space_group": "Pm-3", "property": "plasma frequency and Fermi velocity", "method": {"name": "r²SCAN", "program": "The DFT code and BoltzTraP2 26.3.1", "known_error": "In our tests on 28 metals, its plasma frequencies missed the measured ones by 13% in the median and were mostly too high, most of all in the magnets Fe and FeSn, at 1.7 and 2.6 times the measured."}, "notes": ["BoltzTraP2 interpolated the bands from 680 irreducible k-points. The sums over the Fermi surface are at 300 K, without spin–orbit coupling. The plasma frequency is Drude's, unscreened. All electrons are taken to have one mean free path λ, which isn't calculated. Correlations that make electrons heavier are left out.", "These are the figures of the magnetic order that is given, and can change much with that order.", "The remaining notes are on the crystal's structure and ground state.", "r²SCAN puts the magnetic metals Cr, Fe and Co too low in energy beside many of their compounds, so one that has been made can seem unstable, most of all where that element is among its competing phases.", "r²SCAN can give a metal moments that are too large, or that the real one lacks, and can choose the wrong order."], "values": {"plasma_frequency_eV": 2.57, "rms_fermi_velocity_1e5_m_per_s": 2.79, "resistivity_times_mean_free_path_1e-16_ohm_m2": 22.1, "spin_polarisation_of_current_percent": -44}, "structure": {"cell": {"a": 4.835}, "sites": [["V", "6f", 0.2358, 0, 0.5], ["Cr", "1a", 0, 0, 0], ["Sn", "1b", 0.5, 0.5, 0.5]], "relaxed_in": "r²SCAN", "starting_structure": "a guess, made by putting other elements into a known structure and scaling its cell"}, "ground_state": {"method": "r²SCAN", "program": "dft", "energy_above_hull_meV_per_atom": 54, "magnetic_order": "ferrimagnetic"}, "notes_on_the_results": {"notes": ["The mean plasma frequency is 1.36 eV for the majority spin and 2.17 eV for the minority spin, which add in squares. In these sums the two spins have 0.14 and 0.32 states per eV and atom, with root-mean-square velocities of 2.69 and 2.82 × 10⁵ m/s. With one relaxation time, the current's spin polarisation is 44%, in favour of the minority spin."]}, "run_times": {"this_property": ["r²SCAN single point with band energies (8 atoms, 864 k-points, bands at 48 k-points, spin-polarised): 23 s on 4 vCPUs (AMD EPYC).", "r²SCAN single point with band energies, 6 runs (8 atoms, 864 k-points, spin-polarised): from 11 s (bands at 121 k-points) to 21 s (bands at 320 k-points) on 16 vCPUs (AMD EPYC), summing to 1.8 min.", "BoltzTraP2, band interpolation and Boltzmann transport, 4 runs (8 atoms): from 7 s (15 bands, 48 irreducible k-points) to 14 s (16 bands, 680 irreducible k-points) on 4 vCPUs (AMD EPYC), summing to 39 s.", "Together these used 32 vCPU-minutes."]}}